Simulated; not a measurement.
{"formula": "GaF3", "space_group": "R-3c", "property": "point defect", "of": {"defect": "S on F's site"}, "method": {"name": "HSE06 supercell at one k-point, with the atoms held where r²SCAN left them after a search in PBEsol, and corrected for its size", "program": "VASP 6.6.1, with our DFT code for the band gap and the permittivities, and pydefect 0.10.1 for the correction"}, "notes": ["Charges from +3 to −1 were calculated, in a supercell of 64 atoms whose images lie 9.9 Å apart. There, at one mean-value k-point, away from Γ, VASP relaxed 15 defect structures with PBEsol, and then, with r²SCAN, the best at each charge that the defect held. A relaxation stops, often at its first step in the second functional, once it is predicted to gain under 4 meV more in the first or 8 meV in the second, and that gain is counted. One that runs out of steps may have up to 50 meV left. The size correction (after Kumagai and Oba) uses a static permittivity of 5.8 to 6.6 by axis.", "The remaining notes are on the crystal's structure and ground state.", "The gap of a halide in r²SCAN is typically 25 to 35% too narrow, by our tests."], "caution": "Some of these results are doubtful; see the notes after them.", "structure": {"cell": {"a": 4.936, "c": 13.1}, "sites": [["Ga", "6b", 0, 0, 0], ["F", "18e", 0.3805, 0, 0.25]], "relaxed_in": "r²SCAN", "starting_structure": "a measured one from the Crystallography Open Database"}, "values": {"host_band_gap_eV": 7.75, "stable_charges": [3, 1, 0, -1], "further_charges_may_be_stable": true, "transition_levels": [{"charges": "+3/+1", "above_valence_band_eV": 2.76, "below_conduction_band_eV": 4.99}, {"charges": "+1/0", "above_valence_band_eV": 3.99, "below_conduction_band_eV": 3.75}, {"charges": "0/-1", "above_valence_band_eV": 5.59, "below_conduction_band_eV": 2.16}]}, "ground_state": {"method": "r²SCAN", "program": "our DFT code", "energy_above_hull_meV_per_atom": 0, "magnetic_order": "none"}, "notes_on_the_results": {"notes": ["VASP then ran HSE06 on five of the defect's structures and on the perfect cell, with the atoms held. Those are the states that were stable in r²SCAN or might become so, and the hybrid hasn't tested any other charge. The valence-band top is the perfect cell's highest level, moved by r²SCAN's step from its k-point to the true top, and the gap of 7.7 eV is HSE06's by our DFT code.", "As the Fermi level rises through the gap, the defect's charge goes from +3 to +1, then 0, then −1. (+3/+1) lies 2.76 eV above the valence-band top and 4.99 eV below the conduction-band bottom. It takes more than one electron at once (negative U), and there the charge +2 lies 0.35 eV higher. (+1/0) lies 3.99 eV above the valence-band top and 3.75 eV below the conduction-band bottom. (0/−1) lies 5.59 eV above the valence-band top and 2.16 eV below the conduction-band bottom.", "Counting from the valence-band top, the study from r²SCAN's energies, in the same gap, has (+3/+1) at 2.60 eV; (+1/0) at 3.71 eV; (0/−1) at 5.62 eV.", "At a charge of −1, it has 2 Ga at 2.14 Å, where F had 2 Ga at 1.89 Å, and lies 0.6 Å off the site. At a charge of 0, with one unpaired electron and 82% of the atoms' spin on one S, it has 2 Ga at 2.23 Å and 2 F at 2.69 Å, where F had 2 Ga at 1.89 Å, and lies 0.6 Å off the site. At a charge of +1, it has 1 F at 1.75 Å, where F had 2 Ga at 1.89 Å (of which 2 Ga are now 2.35 Å away), and lies 0.7 Å off the site, and one F atom has moved 0.7 Å towards the defect's site. At a charge of +3, it has 3 F at 1.58 to 1.85 Å, where F had 2 Ga at 1.89 Å (of which 2 Ga are now 2.40 to 2.78 Å away), and lies 1.0 Å off the site, and one Ga atom has moved 1.5 Å away from the defect's site.", "At a charge of +2, HSE06 leaves a force of 0.8 eV/Å, net of any in the perfect cell, on an atom of a localised state that misses being stable by 0.35 eV, so that state might gain up to some tenths of an eV by relaxing.", "No charge more positive than +3 was calculated, though it may reach one, so a level may be missing. Only the nearest neighbours are listed, so longer bonds may be left out.", "HSE06 often makes so wide a gap too narrow, by a few tenths of an eV or, in the widest, by over 2 eV, so levels may lie further from one edge or both than is given, and one just inside the true gap may be missed."], "on_the_method": {"known_error": "Only two deep acceptors' levels were checked, which were 0.06 and 0.13 eV deeper than measured."}}, "run_times": {"this_property": ["Our DFT code, r²SCAN single point (8 atoms, 100 k-points): 3 s on 4 vCPUs (AMD EPYC 9R45).", "Our DFT code, HSE06 single point with band energies (8 atoms, 4×4×4 k-mesh, bands at 2 k-points): 14 s on 16 vCPUs (Intel Xeon).", "Our DFT code, r²SCAN single point with band energies (8 atoms, 6×6×6 k-mesh, bands at 4 k-points): 5 s on 4 vCPUs (Intel Xeon).", "Our DFT code, r²SCAN DFPT Γ-point phonons, permittivity and Born charges with their ground state (8 atoms, 100 k-points, further k-points of its own for the field's response): 25 s on 4 vCPUs (AMD EPYC).", "pydefect, finite-size charge corrections, 20 runs: 2 to 3 s each on 4 vCPUs, summing to 42 s.", "Its runs, timed or not, include those on the perfect crystal, and the semilocal search for the defect's structures."]}}